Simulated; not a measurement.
{"formula": "Li2Mg2PdAuGa2", "space_group": "P-4m2", "property": "orbital make-up of the electronic states", "method": {"name": "r²SCAN, with Löwdin's projections of the states", "program": "our DFT code", "known_error": "In our tests on 61 crystals, our DFT code and VASP agreed within 0.05 eV on a centre and 1 point on a share nine times in ten, but another choice of orbitals often changes a share by 10 to 60% of itself, and typically moves a centre by 0.1 eV, or by 0.3 for an early metal's d and 0.7 for a metal's p."}, "notes": ["Our DFT code projects the states on free atoms' orbitals, made orthogonal by Löwdin's method, and our own script averages over energy, so counts and shares are approximate.", "A shell's centre is the mean energy of the middle 80% of its filled states, over all its element's atoms, and its marks are the means around their 10% and 90% points. Its count includes its share of the bonds, so a formally empty shell has one too.", "Energies are from the Fermi level, and states are counted down to −12 eV, or −17 for Ga 4s and Ga 4p. A shell may have gaps between its marks, so its centre is a mean and needn't be a level. Weight in a distant band can pull a mark far out, and the centre too.", "Densities of states are of both spins, and are converged to about 5%, except beside narrow peaks and in dips. Those at the Fermi level are averaged over about 0.1 eV, so beside a steep edge they take in its tail.", "The rest of the states lies in shells that aren't named, such as most elements' outer s, or in no orbital, as between the atoms. Most metals' empty p shells aren't projected on, so their neighbours' counts and shares take in part of that weight.", "These states are calculated without spin–orbit coupling, which would split Au 5d."], "structure": {"cell": {"a": 4.433, "c": 6.299}, "sites": [["Li", "1a", 0, 0, 0], ["Li", "1c", 0.5, 0.5, 0.5], ["Mg", "2g", 0, 0.5, 0.2445], ["Pd", "1b", 0.5, 0.5, 0], ["Au", "1d", 0, 0, 0.5], ["Ga", "2g", 0, 0.5, 0.7623]], "relaxed_in": "r²SCAN", "starting_structure": "a calculated one from the Open Quantum Materials Database"}, "values": {"filled_shells": {"Pd 4d": {"electrons_per_atom": 9.5, "centre_eV": -3.5, "lower_mark_eV": -4.5, "upper_mark_eV": -2.3}, "Au 5d": {"electrons_per_atom": 9.7, "centre_eV": -5.35, "lower_mark_eV": -6.0, "upper_mark_eV": -4.2}, "Ga 4s": {"electrons_per_atom": 1.4, "centre_eV": -6.61, "lower_mark_eV": -8.5, "upper_mark_eV": -2.0}, "Ga 4p": {"electrons_per_atom": 3.1, "centre_eV": -2.72, "lower_mark_eV": -5.8, "upper_mark_eV": -0.4}}, "states_at_the_fermi_level_per_eV_per_atom": 0.27, "mean_states_per_eV_per_atom_in_ranges_from_the_fermi_level": {"−1.5 to 0 eV": 0.33, "−0.3 to 0 eV": 0.28, "0 to 0.3 eV": 0.26, "0 to 1.5 eV": 0.2}, "shares_at_the_fermi_level_percent": {"Ga 4p": 59, "Pd 4d": 8, "Ga 4s": 5, "Au 5d": 4, "the rest": 24}, "states_at_the_fermi_level_per_eV_per_atom_of_its_element": {"Pd 4d": 0.18, "Au 5d": 0.077, "Ga 4s": 0.056, "Ga 4p": 0.64}}, "ground_state": {"method": "r²SCAN", "program": "our DFT code", "energy_above_hull_meV_per_atom": 7, "magnetic_order": "none"}, "notes_on_the_results": {"notes": ["Within 1.5 eV of the Fermi level the density of states, per eV and atom and averaged over about 0.1 eV, is highest (0.39) at −1.20 eV. Within 1.5 eV of the Fermi level it is lowest (0.11) at the upper end of that range."]}, "run_times": {"this_property": ["Our DFT code, r²SCAN single point with density of states (8 atoms, 384 k-points, 2,475-point k-mesh for the density of states): 26 s on 16 vCPUs (Intel Xeon)."]}}